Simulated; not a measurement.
{"formula": "LiF", "space_group": "Fm-3m", "property": "relaxed structure and ground state", "method": {"name": "PBE+D3", "program": "dft", "in_general": "The crystal is relaxed with density functional theory in a plane-wave PAW code, using PBE+D3, with spin. That is PBE, a GGA functional, with the D3(BJ) correction for dispersion forces. DFT starts from a learned potential's guess (PET-MAD or PET-OMat) where that lies near the starting structure, and from the starting structure too where the guess goes far. A few collinear magnetic orders are tried wherever a moment survives, and the relaxation keeps the starting symmetry unless such an order lowers it. All this is at 0 K, for perfectly ordered crystals, without zero-point energy, spin–orbit coupling or a Hubbard U."}, "values": {"volume_Å3_per_atom": 8.0, "density_g_per_cm3": 2.69, "formation_energy_eV_per_atom": -3.031, "band_gap_eV": 9.27, "least_direct_gap_eV": 9.27, "magnetic_order": "none"}, "structure": {"cell": {"a": 4}, "sites": [["Li", "4a", 0, 0, 0], ["F", "4b", 0.5, 0.5, 0.5]], "relaxed_in": "PBE+D3", "starting_structure": "a measured one from the Crystallography Open Database", "before_relaxation": {"space_group": "Fm-3m", "cell": {"a": 4.028}, "sites": [["Li", "4a", 0, 0, 0], ["F", "4b", 0.5, 0.5, 0.5]]}}, "measured": ["Measured at an unlisted temperature: a = 4.028 Å (Ott, Zeitschrift für Kristallographie, 1926; COD 1010990). Cells that old were often given in kX units, and so may be 0.2% too short. The relaxed volume is 2.1% smaller."], "notes_on_the_results": {"notes": ["Relaxed LiF: space group Fm-3m, 2 atoms in the primitive cell, 8.00 Å³ per atom, 2.69 g/cm³", "Neighbours: Li has 6 F at 2.00 Å [LiF₆ octahedron]. F has 6 Li at 2.00 Å. The shortest Li–Li distance is 2.83 Å.", "Formation energy: −3.031 eV per atom, from bcc Li (space group Im-3m) and F₂ molecules.", "Magnetism: no moments survive from a start with parallel spins.", "Band gap (PBE+D3): 9.27 eV, direct, at Γ."]}, "run_times": {"this_calculation": ["PBE+D3 single point, 2 runs (2 atoms): 3 s (13×13×13 k-mesh) and 4 s (8×8×8 k-mesh, spin-polarised) on 4 vCPUs (Intel Xeon).", "PBE+D3 relaxation (2 atoms, 8×8×8 k-mesh, 4 steps): 6 s on 4 vCPUs (Intel Xeon).", "PBE+D3 single point with band energies, 2 runs (2 atoms, 8×8×8 k-mesh): 2 s (bands at 9 k-points) and 3 s (bands at 133 k-points) on 4 vCPUs (Intel Xeon).", "s-dftd3, D3 dispersion energies at several volumes (2 atoms): 1 s on 4 vCPUs (AMD EPYC).", "Together these used 76 vCPU-seconds."]}}